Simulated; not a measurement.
{"what": "The least recoil energy that knocks Al(OH) off a surface, as in sputtering and in the ion step of plasma atomic layer etching", "surface": "hydroxylated α-Al₂O₃(0001), with 5.1 terminal OH and 5.1 bridging OH per nm²", "kick": "It's given to the group Al(OH), led by its Al, along the outward normal. All its atoms get the same velocity, whereas a real collision usually hits one. Of a recoil of the Al alone, only 61% would be the motion of the group as a whole, so its threshold could be quite different.", "series": "Other records change the material, its ending, the modifier, its coverage, the kicked atoms or the angle.", "method": "Born–Oppenheimer molecular dynamics in plane-wave PAW DFT, with r²SCAN in VASP, a cutoff of 400 eV and no dipole correction. It has Γ alone, Gaussian smearing of 0.08 eV, whose free energy it follows, and the PAW files Al, H and O.", "search": "The kicked atoms are given one common velocity, and the rest start still, at 0 K. Velocity Verlet moves them on VASP's forces, with no thermostat and a time step that keeps each move under about 0.1 Å. As bonds stretch, the electrons are solved again from spin-polarised starts, and a lower state is taken. A trial near the threshold then goes back to about where that state became the lower. The energy that it still gains is added to the outward motion of the kicked atoms and their ligands. A trial ends once the leading atom has turned back, or has come clear, with whatever it carries, by 2.5 Å more than the covalent radii's sum and at least 4 Å, or by 0.8 Å less once it's over the whole slab and pulled by under 0.2 eV/Å. One that does neither in 1.6 ps or 700 steps, or that nears the slab's next image, counts as not leaving. One that is clear counts as leaving if it has energy to spare. That is its kinetic energy along the normal, less the binding that remains and the numerical drift of the total energy, of which a hot molecule, or one with atoms that weren't kicked, is charged only its rise's share. The binding comes from the slab and the fragment calculated apart, each neutral and as it stands. Kicks are tried until one that takes it off and one that doesn't lie within 6%. That assumes that a stronger kick never does less, which can fail where the atom runs into others or can take them with it. Where that seemed likely, a weaker kick was tried too.", "limits": "This is one site and one direction, and counts only the first flight. What leaves is taken to be neutral, and the electrons stay in their lowest state that was found. Their total spin is free to change, which a real flight may be too quick for, and would then cost more. There are no vibrations, which would spread the threshold, and no spin–orbit coupling, which would lower it for a heavy open-shell atom. It isn't the ion energy at which sputtering begins, since an ion passes on only part of its energy, and that has to be turned outwards.", "check_against_measurements": "Three thresholds in r²SCAN were checked against electron-beam damage. A threshold's largest part is the energy to free an atom, which was checked by 24 elements' cohesive energies, without zero-point or spin–orbit terms. In r²SCAN those are a mean of 0.36 eV (6%) off, and the differences between elements 0.51 eV (25%), of which 94% have the right sign. The three thresholds meet the marks that were set beforehand, and those differences miss theirs, of 20%. Neither check has a surface of this sort, so it's unchecked.", "slab": "Al₅₆H₂₈O₉₈, over 137 Å². The slab was cut from the bulk crystal, with 4 Al–O₃–Al layers, of which the lowest is held. Water was split on it, at places that were sought with the learned potential PET-MAD and ranked in r²SCAN+rVV10. Its back has the same ending, which is held too. Its lattice is r²SCAN+rVV10's, from our DFT code. Its free atoms were relaxed in r²SCAN in VASP, to a largest force of 0.04 eV/Å.", "threshold_in_r²SCAN": {"eV": 14.6, "between_eV": [14.2, 14.98], "found": "as the middle of those two kicks, to within 2.7%", "the_Al_leaves_just_above_it_as": "Al(OH)", "ratio_to_the_frozen_removal_energy": 1.32}, "the_kicked_atoms": {"about": "In r²SCAN, before the kick. Bonds are judged by distance, up to 1.25 times the covalent radii's sum, but none is counted between a compound's cations, and only one for an H on a non-metal. Bader's charges scatter by about 0.1 e between like atoms.", "kicked_mass_Da": 44.0, "depth_of_the_Al_under_the_highest_atom_Å": 2.31, "bonds_to_the_rest_Å": {"Al–O": [1.74, 1.75, 1.85]}, "bonds_within_the_group_Å": {"Al–O": [1.7], "O–H": [0.96]}, "Bader_charges_e": {"the_kicked_Al": 2.47, "the_whole_group": 1.66, "mean_of_the_atoms_that_hold_it": {"O": -1.62}}, "the_slab's_gap_on_these_k_points_eV": 5.79}, "frozen_removal_energy": {"about": "The energy to take the kicked atoms far away with every atom frozen, theirs and the slab's, as single points on the r²SCAN structure. The slab and the free atoms are each neutral, and each the lowest that a few starting spins led to. The other methods start from r²SCAN's electronic states, and only rVV10 has long-range dispersion. Nothing relaxes, so it's more than a desorption energy.", "eV": {"r²SCAN": 11.07, "r²SCAN+rVV10": 11.31, "PBEsol": 10.83, "RPBE": 9.58, "HSE06": 10.84}, "the_methods": "agree that it costs energy", "spread_eV": 1.72, "spread_%_of_r²SCAN's": 15.6, "moments_in_r²SCAN_μB": {"free Al(OH)": 0, "the slab that is left": 2.0}}, "trials_in_r²SCAN": [{"kick_eV": 14.2, "outcome": "the Al turned back", "after_fs": 131, "steps_calculated": 123, "highest_rise_of_the_group's_centre_Å": 2.59, "gained_by_changes_of_spin_state_eV": 0.05, "drift_of_the_total_energy_%_of_the_kick": 1.3}, {"kick_eV": 14.98, "outcome": "Al(OH) leaves", "after_fs": 109, "steps_calculated": 98, "highest_rise_of_the_group's_centre_Å": 3.5, "kinetic_energy_along_the_normal_eV": 0.63, "binding_that_remains_eV": 0.19, "spare_eV": 0.39, "gained_by_changes_of_spin_state_eV": 0.04, "drift_of_the_total_energy_%_of_the_kick": 0.8}, {"kick_eV": 15.8, "outcome": "Al(OH) leaves", "after_fs": 79, "steps_calculated": 60, "highest_rise_of_the_group's_centre_Å": 3.37, "kinetic_energy_along_the_normal_eV": 1.62, "binding_that_remains_eV": 0.21, "spare_eV": 1.34, "gained_by_changes_of_spin_state_eV": 0.03, "drift_of_the_total_energy_%_of_the_kick": 0.7}], "the_slowest_flight_that_left": {"about": "In r²SCAN, after the kick of 14.98 eV. The rise, the kinetic energy and the pull are along the normal, for the centre of mass of the kicked atoms with any ligands that hung on them, less any that have broken away. Their moment is that within the PAW spheres, which hold only part of it.", "columns": ["fs", "rise_Å", "kinetic_energy_eV", "the_cell's_potential_energy_eV", "pull_back_eV_per_Å", "moment_μB"], "rows": [[6.62, 0.52, 13.07, 1.82, 6.56, 0.0], [13.56, 1.01, 9.35, 5.0, 8.2, 0.0], [23.37, 1.55, 5.01, 8.89, 7.58, 0.0], [35.37, 2.01, 2.25, 11.44, 2.56, 0.37], [54.87, 2.53, 1.15, 12.51, 1.65, 0.32], [80.32, 3.02, 0.7, 12.73, 0.26, 0.14], [108.79, 3.5, 0.63, 12.18, 0.09, 0.09]], "hardest_pull_eV_per_Å": 8.2, "at_a_rise_of_Å": 1.01, "as_Al(OH)_comes_clear": {"angle_from_the_normal_deg": 17, "kinetic_energy_of_its_sideways_motion_eV": 0.06, "kinetic_energy_of_its_rotation_and_vibration_eV": 0.14, "kinetic_energy_of_the_slab_eV": 2.1, "largest_move_of_an_atom_of_the_slab_Å": 0.54}}, "tests_of_the_method": {"The frozen removal energy in r²SCAN on a shifted 2×2 mesh": {"eV": 11.07, "difference_eV": 0.0, "difference_%": 0.0}}, "structure": {"about": "In Å, with atoms counted from 0.", "cell": [[12.576, 0.0, 0.0], [-6.288, 10.891, 0.0], [0.0, 0.0, 26.4]], "symbols": ["H", "H", "H", "H", "H", "H", "H", "O", "O", "O", "O", "O", "O", "O", "H", "H", "H", "H", "H", "H", "H", "Al", "Al", "Al", "Al", "Al", "Al", "Al", "O", "O", "O", "O", "O", "O", "O", "O", "O", "O", "O", "O", "O", "O", "O", "O", "O", "O", "O", "O", "O", "Al", "Al", "Al", "Al", "Al", "Al", "Al", "Al", "Al", "Al", "Al", "Al", "Al", "Al", "O", "O", "O", "O", "O", "O", "O", "O", "O", "O", "O", "O", "O", "O", "O", "O", "O", "O", "O", "O", "O", "Al", "Al", "Al", "Al", "Al", "Al", "Al", "Al", "Al", "Al", "Al", "Al", "Al", "Al", "O", "O", "O", "O", "O", "O", "O", "O", "O", "O", "O", "O", "O", "O", "O", "O", "O", "O", "O", "O", "O", "Al", "Al", "Al", "Al", "Al", "Al", "Al", "Al", "Al", "Al", "Al", "Al", "Al", "Al", "O", "O", "O", "O", "O", "O", "O", "O", "O", "O", "O", "O", "O", "O", "O", "O", "O", "O", "O", "O", "O", "Al", "Al", "Al", "Al", "Al", "Al", "Al", "H", "H", "H", "H", "H", "H", "H", "O", "O", "O", "O", "O", "O", "O", "H", "H", "H", "H", "H", "H", "H"], "positions": [[-2.3, 9.76, 2.0], [2.189, 8.203, 2.0], [12.078, 0.426, 2.001], [6.686, 6.653, 2.001], [-1.402, 5.098, 2.001], [7.579, 1.984, 2.002], [3.086, 3.545, 2.004], [3.509, 2.935, 2.608], [-0.982, 4.489, 2.608], [-1.886, 9.149, 2.608], [7.103, 6.042, 2.608], [2.608, 7.594, 2.608], [7.993, 1.37, 2.608], [6.199, 10.703, 2.608], [-0.028, 10.52, 4.068], [0.868, 5.855, 4.068], [4.464, 8.963, 4.068], [-3.622, 7.409, 4.068], [5.36, 4.297, 4.069], [9.855, 2.739, 4.071], [1.772, 1.181, 4.071], [-1.947, 9.3, 4.302], [3.443, 3.078, 4.302], [2.545, 7.744, 4.302], [-1.048, 4.634, 4.303], [6.138, 10.856, 4.303], [7.934, 1.521, 4.303], [7.036, 6.189, 4.303], [-0.588, 10.422, 4.856], [3.904, 8.866, 4.857], [1.209, 1.086, 4.858], [9.294, 2.642, 4.858], [-4.18, 7.31, 4.858], [0.311, 5.755, 4.858], [4.803, 4.198, 4.859], [1.997, 3.737, 5.012], [1.1, 8.405, 5.012], [10.981, 0.625, 5.012], [-2.493, 5.293, 5.012], [-3.392, 9.96, 5.012], [5.591, 6.848, 5.012], [6.489, 2.181, 5.012], [3.784, 1.529, 5.038], [-0.707, 3.085, 5.038], [6.479, 9.307, 5.038], [7.378, 4.64, 5.038], [2.887, 6.196, 5.038], [-1.605, 7.752, 5.038], [1.988, 10.864, 5.038], [3.54, 10.462, 5.858], [5.336, 1.127, 5.858], [0.844, 2.683, 5.858], [-4.545, 8.906, 5.858], [8.929, 4.239, 5.858], [-0.054, 7.351, 5.858], [4.438, 5.794, 5.858], [1.833, 5.188, 6.2], [-2.658, 6.744, 6.201], [10.816, 2.076, 6.201], [2.731, 0.521, 6.201], [6.324, 3.632, 6.2], [0.935, 9.856, 6.201], [5.426, 8.3, 6.201], [-0.187, 1.635, 7.097], [7.898, 3.191, 7.098], [4.305, 0.08, 7.097], [2.508, 9.414, 7.097], [7.0, 7.859, 7.098], [-1.085, 6.303, 7.097], [3.406, 4.747, 7.098], [4.949, 9.883, 7.127], [-3.135, 8.328, 7.127], [6.745, 0.548, 7.127], [10.338, 3.66, 7.127], [1.356, 6.772, 7.127], [2.254, 2.105, 7.127], [5.847, 5.216, 7.128], [-4.765, 10.299, 7.14], [9.607, 0.964, 7.14], [4.218, 7.188, 7.14], [-0.274, 8.744, 7.139], [0.624, 4.076, 7.139], [5.116, 2.52, 7.14], [8.709, 5.632, 7.14], [12.561, 0.005, 7.955], [2.68, 7.784, 7.956], [3.578, 3.117, 7.957], [-1.811, 9.34, 7.956], [7.171, 6.228, 7.957], [-0.914, 4.672, 7.956], [8.069, 1.56, 7.956], [-4.476, 8.81, 8.459], [3.609, 10.366, 8.459], [4.506, 5.699, 8.459], [8.998, 4.143, 8.459], [0.914, 2.587, 8.459], [0.016, 7.254, 8.459], [5.405, 1.031, 8.459], [7.46, 4.738, 9.276], [2.969, 6.294, 9.276], [6.562, 9.406, 9.276], [-0.624, 3.182, 9.276], [8.359, 0.071, 9.276], [-1.522, 7.85, 9.276], [3.867, 1.627, 9.276], [11.221, 0.488, 9.288], [-3.151, 9.823, 9.289], [1.34, 8.267, 9.288], [5.831, 6.712, 9.289], [6.73, 2.044, 9.288], [-2.253, 5.155, 9.288], [2.238, 3.6, 9.289], [1.086, 0.956, 9.319], [9.171, 2.512, 9.319], [3.781, 8.736, 9.319], [-0.71, 10.292, 9.319], [8.273, 7.18, 9.319], [0.188, 5.624, 9.319], [4.68, 4.068, 9.319], [5.353, 8.295, 10.221], [10.743, 2.071, 10.221], [-2.73, 6.739, 10.221], [1.76, 5.183, 10.221], [6.252, 3.627, 10.221], [0.863, 9.851, 10.221], [2.659, 0.516, 10.221], [-6.234, 10.802, 10.552], [-1.742, 9.247, 10.552], [2.749, 7.691, 10.552], [8.139, 1.468, 10.552], [-0.844, 4.579, 10.552], [3.647, 3.024, 10.553], [7.241, 6.135, 10.553], [-4.684, 10.394, 11.378], [-0.192, 8.837, 11.379], [8.791, 5.725, 11.379], [9.689, 1.058, 11.378], [4.298, 7.282, 11.378], [5.197, 2.614, 11.378], [0.706, 4.17, 11.379], [-1.998, 3.526, 11.406], [5.188, 9.75, 11.406], [1.595, 6.638, 11.406], [6.086, 5.082, 11.406], [6.985, 0.414, 11.406], [-2.897, 8.194, 11.406], [2.493, 1.97, 11.406], [-0.311, 1.504, 11.563], [-2.107, 10.838, 11.565], [2.383, 9.283, 11.562], [7.773, 3.059, 11.564], [3.282, 4.615, 11.564], [6.876, 7.727, 11.565], [-1.21, 6.171, 11.563], [9.131, 4.18, 12.116], [3.741, 10.404, 12.115], [4.64, 5.737, 12.116], [5.539, 1.069, 12.116], [1.046, 2.625, 12.116], [-4.342, 8.849, 12.116], [0.148, 7.292, 12.116], [2.723, 4.512, 12.357], [7.216, 2.954, 12.357], [11.706, 1.4, 12.355], [1.825, 9.179, 12.355], [6.317, 7.622, 12.358], [-2.665, 10.733, 12.358], [-1.768, 6.067, 12.356], [4.582, 5.884, 13.811], [9.072, 4.324, 13.811], [-4.395, 8.999, 13.811], [3.676, 10.545, 13.81], [0.085, 7.433, 13.811], [5.486, 1.219, 13.811], [0.985, 2.769, 13.81], [1.402, 2.161, 14.425], [9.49, 3.717, 14.425], [5.907, 0.614, 14.424], [4.092, 9.937, 14.425], [5.001, 5.277, 14.424], [-3.974, 8.393, 14.424], [0.501, 6.826, 14.425]], "held_atoms": [0, 1, 2, 3, 4, 5, 6, 7, 8, 9, 10, 11, 12, 13, 14, 15, 16, 17, 18, 19, 20, 21, 22, 23, 24, 25, 26, 27, 28, 29, 30, 31, 32, 33, 34, 35, 36, 37, 38, 39, 40, 41, 42, 43, 44, 45, 46, 47, 48, 49, 50, 51, 52, 53, 54, 55], "kicked_atoms": [154, 169, 176], "direction_of_the_kick": [0, 0, 1], "moves_of_over_0.2_Å_by_the_end_of_the_trial_at_14.98_eV": {"Al 123": [-0.03, -0.03, 0.25], "Al 129": [0.03, 0.03, 0.23], "Al 132": [0.03, 0.0, 0.2], "O 135": [0.06, 0.21, 0.21], "O 138": [-0.19, 0.01, 0.11], "O 140": [0.26, -0.16, 0.03], "O 143": [0.0, 0.03, 0.22], "O 150": [-0.15, 0.01, -0.17], "Al 154": [0.45, -0.02, 3.49], "H 162": [0.33, 0.42, -0.05], "O 169": [0.2, -0.38, 3.52], "H 176": [-0.76, 0.71, 3.54], "H 181": [0.19, 0.08, 0.09]}}, "run_times": ["r²SCAN relaxation in VASP (182 atoms): 482 s on 32 vCPUs (Intel Xeon).", "single point in VASP (r²SCAN), 6 runs (179 to 182 atoms): 165 to 1,344 s each on 32 vCPUs (AMD EPYC, Intel Xeon).", "single points of a free atom or molecule in VASP, in several spin states (r²SCAN), 3 runs (3 atoms): 39 to 47 s each on 16 vCPUs (AMD EPYC, Intel Xeon).", "a leg of a r²SCAN trajectory in VASP, 10 runs (182 atoms): 4,153 to 7,265 s each on 32 vCPUs (AMD EPYC, Intel Xeon).", "single points in VASP (r²SCAN, r²SCAN+rVV10, PBEsol, RPBE), 2 runs (179 to 182 atoms): 362 to 371 s each on 32 vCPUs (AMD EPYC).", "single points of a free atom or molecule in VASP, in several spin states (r²SCAN, r²SCAN+rVV10, PBEsol, RPBE) (3 atoms): 63 s on 16 vCPUs (AMD EPYC).", "r²SCAN single point in VASP, with Bader's charges by critic2 (182 atoms): 174 s on 32 vCPUs (AMD EPYC).", "single points in VASP (r²SCAN, HSE06), 2 runs (179 to 182 atoms): 931 to 1,666 s each on 32 vCPUs (AMD EPYC).", "single points of a free atom or molecule in VASP, in several spin states (r²SCAN, HSE06) (3 atoms): 65 s on 16 vCPUs (Intel Xeon)."]}